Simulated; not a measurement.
{"formula": "Ag2FeAlO4", "space_group": "P-3m1", "property": "refractive index and optical absorption", "method": {"name": "r²SCAN+U by independent particles, moved to HSE06's gap, without excitons, local fields, phonons or spin–orbit coupling", "program": "dft", "known_error": "We have no test on magnets, and in our tests on 54 other crystals with direct gaps over 1.2 eV, it missed the refractive index measured below the gap by 3% on average."}, "notes": ["In a magnet one shift for all transitions is crude, and those within an ion's own shell, which colour many such crystals, are missing. Its magnetic order, with its orbitals, has less symmetry than the given structure, and so adds to any difference between polarisations. Domains, or warmth, would average that part out.", "The onsets share the error of HSE06's gap. In our tests on 44 magnetic insulators of 3d metals, HSE06 missed the measured gap, mostly an edge of absorption, by 0.7 eV on average, and was usually too wide.", "The remaining notes are on the crystal's structure and ground state.", "In our tests on oxides, the gap in r²SCAN with a U missed measured ones by 0.5 eV on average, and was about as often too wide as too narrow.", "r²SCAN+U can choose the wrong magnetic order, or give one to a crystal that really has none."], "caution": "Some of these results are doubtful; see the notes after them.", "values": {"refractive_index_at_long_wavelengths": 2.35, "electronic_permittivity": 5.54, "refractive_index_at_589_nm": 2.51, "refractive_index_at_589_nm_by_polarisation": {"across c": 2.55, "along c": 2.43}, "birefringence_at_long_wavelengths": 0.086, "birefringence_at_589_nm": 0.128, "abbe_number": null, "onset_of_direct_absorption_at_1_per_μm_eV": 2.82, "onset_above_band_gap_eV": 0.34, "onset_of_direct_absorption_at_10_per_μm_eV": 3.28, "direct_absorption_at_589_nm_per_μm": 0, "efficiency_of_an_ideal_solar_cell_0.5_μm_thick_by_direct_absorption_percent": 6.2}, "structure": {"cell": {"a": 2.955, "c": 12.394}, "sites": [["Ag", "2d", "1/3", "2/3", 0.2543], ["Fe", "1a", 0, 0, 0], ["Al", "1b", 0, 0, 0.5], ["O", "2d", "1/3", "2/3", 0.0857], ["O", "2d", "1/3", "2/3", 0.4245]], "relaxed_in": "r²SCAN+U (U = 2.5 eV on Fe)", "starting_structure": "a calculated one from the Open Quantum Materials Database"}, "ground_state": {"method": "r²SCAN+U", "program": "dft", "energy_above_hull_meV_per_atom": 18, "magnetic_order": "antiferromagnetic"}, "notes_on_the_results": {"notes": ["Every transition is moved up by 0.88 eV, which makes the least direct gap 2.60 eV, as in HSE06. The band gap in HSE06 is 2.48 eV, and without phonons nothing is absorbed between the two.", "The transition across r²SCAN+U's least direct gap is forbidden or nearly so: its Kane energy 2|p|²/m is under 0.01 eV. The first transition at that point whose mean Kane energy is 1 eV or more lies 1.67 eV higher.", "Some polarisation reaches 1 per μm at 2.77 eV, and at 2.87 eV all of them do, a spread of 0.10 eV. By axis, it is first reached at 2.81 eV across c and 2.84 eV along c.", "Up to 10 eV, the mean ε₂, smoothed, has a peak of 9.3 at 5.0 eV.", "The mean index rises by 0.1546 from 656 to 486 nm, for an Abbe number of 9.8, which doesn't count, since the crystal absorbs at or near those wavelengths.", "Sunlight (AM1.5G) offers 6.4 mA/cm² above the band gap of 2.48 eV, of which a film 500 nm thick on a mirror, with no reflection at its front, absorbs 3.1 by direct transitions. With only the radiative loss of a perfect absorber with that gap, a film's efficiency would be 6.2%.", "The order of its spins splits polarisations that the given structure makes alike, so the spread of the onsets is unsure, and the birefringence may owe something to that order."]}, "run_times": {"this_property": ["HSE06 single point with band energies (32 atoms, 24 k-points, bands at 8 k-points, spin-polarised): 2.4 min on 16 vCPUs (AMD EPYC).", "r²SCAN+U single point with independent-particle optics, 2 runs (32 atoms, 192 k-points, spin-polarised): 2.6 min (1 k-point for the optics, 64 empty bands) and 68 min (106 empty bands) on 16 vCPUs (AMD EPYC).", "Together these used 19 vCPU-hours."]}}